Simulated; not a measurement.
{"formula": "CePd6Cd", "space_group": "P4/mmm", "property": "orbital make-up of the electronic states", "method": {"name": "r²SCAN, with Löwdin's projections of the states", "program": "our DFT code", "known_error": "In our tests on 61 crystals, our DFT code and VASP agreed within 0.05 eV on a centre and 1 point on a share nine times in ten, but another choice of orbitals often changes a share by 10 to 60% of itself, and typically moves a centre by 0.1 eV, or by 0.3 for an early metal's d and 0.7 for a metal's p."}, "notes": ["Our DFT code projects the states on free atoms' orbitals, made orthogonal by Löwdin's method, and our own script averages over energy, so counts and shares are approximate.", "A shell's centre is the mean energy of the middle 80% of its filled states, over all its element's atoms, and its marks are the means around their 10% and 90% points. Its count includes its share of the bonds, so a formally empty shell has one too.", "In our tests against measurement (in arXiv:1505.05245 and arXiv:2007.11150), r²SCAN put the d states of Zn and Cd 1.6 to 3.2 eV too high.", "Energies are from the Fermi level, and states are counted down to −12 eV, or −17 for Ce 5d and Cd 4d. A shell may have gaps between its marks, so its centre is a mean and needn't be a level. Weight in a distant band can pull a mark far out, and the centre too.", "Densities of states are of both spins, and are converged to about 5%, except beside narrow peaks and in dips. Those at the Fermi level are averaged over about 0.1 eV, so beside a steep edge they take in its tail.", "The rest of the states lies in shells that aren't named, such as most elements' outer s, or in no orbital, as between the atoms. Most metals' empty p shells aren't projected on, so their neighbours' counts and shares take in part of that weight.", "The d shell of Ce is wide enough to take in part of the neighbours' states, so its weight in the filled states and at the Fermi level can be too high.", "These states are calculated without spin–orbit coupling, which would split Ce 4f.", "The remaining notes are on the crystal's structure and ground state.", "r²SCAN leaves the 4f electron of trivalent Ce at the Fermi level, which can make an insulator a metal. A partly filled 4f shell has several states in r²SCAN, and a calculation can end in one that is up to 0.1 eV per atom above the lowest."], "caution": "The crystal's structure or ground state is in some doubt; see the notes after the results.", "structure": {"cell": {"a": 5.719, "c": 4.08}, "sites": [["Ce", "1a", 0, 0, 0], ["Pd", "2f", 0, 0.5, 0], ["Pd", "4k", 0.2521, 0.2521, 0.5], ["Cd", "1c", 0.5, 0.5, 0]], "relaxed_in": "r²SCAN", "starting_structure": "a guess, made by putting other elements into another crystal's structure, and relaxing or resizing it with learned potentials"}, "values": {"filled_shells": {"Ce 5d": {"electrons_per_atom": 2.5, "centre_eV": -3.17, "lower_mark_eV": -4.7, "upper_mark_eV": -0.9}, "Ce 4f": {"electrons_per_atom": 1.0, "centre_eV": -1.83, "lower_mark_eV": -3.6, "upper_mark_eV": -0.3}, "Pd 4d": {"electrons_per_atom": 9.3, "centre_eV": -2.68, "lower_mark_eV": -4.3, "upper_mark_eV": -1.1}, "Cd 4d": {"electrons_per_atom": 10.0, "centre_eV": -8.75, "lower_mark_eV": -8.8, "upper_mark_eV": -8.3}}, "states_at_the_fermi_level_per_eV_per_atom": 0.24, "mean_states_per_eV_per_atom_in_ranges_from_the_fermi_level": {"−1.5 to 0 eV": 1.03, "−0.3 to 0 eV": 0.36, "0 to 0.3 eV": 0.34, "0 to 1.5 eV": 1.31}, "shares_at_the_fermi_level_percent": {"Ce 4f": 24, "Pd 4d": 23, "Ce 5d": 14, "Cd 4d": 1, "the rest": 38}, "states_at_the_fermi_level_per_eV_per_atom_of_its_element": {"Ce 5d": 0.27, "Ce 4f": 0.47, "Pd 4d": 0.076, "Cd 4d": 0.012}}, "ground_state": {"method": "r²SCAN", "program": "our DFT code", "energy_above_hull_meV_per_atom": 0, "magnetic_order": "none"}, "notes_on_the_results": {"notes": ["Within 1.5 eV of the Fermi level the density of states, per eV and atom and averaged over about 0.1 eV, is highest (5.97) at +0.60 eV. It stays above half of that from +0.43 to +0.72 eV. Within 1.5 eV of the Fermi level it is lowest (0.16) at +1.30 eV.", "The remaining notes are on the crystal's structure and ground state.", "Learned potentials relaxed some other structures of this formula and put them higher, and DFT didn't calculate them, so one may still be lower."]}, "run_times": {"this_property": ["Our DFT code, r²SCAN single point with density of states (8 atoms, 324 k-points, 2,304-point k-mesh for the density of states): 29 s on 16 vCPUs (Intel Xeon)."]}}